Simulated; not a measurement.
{"formula": "C14H19BrO4", "space_group": "P2_1", "property": "Bader charges", "method": {"name": "r²SCAN+rVV10, with Bader's analysis of the density", "program": "our DFT code", "known_error": "In our tests on over 100 crystals, our DFT code's and VASP's mean charges of an element differed by 0.01 e in the median, and by about 0.3 e at most, in perchlorates, where our DFT code's match a calculation with all the electrons."}, "notes": ["Sites are numbered by element in the order of the structure's list, and are given only where an element's atoms differ by 0.05 e or more.", "A Bader charge is not an oxidation state: in a salt it's usually smaller, and in an alloy it also counts how the atoms share the space.", "Our own script averages the atoms' charges, and gives any maximum of the density on a bond between two like atoms of a non-metal or metalloid to those atoms.", "The remaining notes are on the crystal's structure and ground state.", "In a crystal of molecules, the gap in r²SCAN+rVV10 was typically 35 to 45% narrower than by G₀W₀ in our tests."], "values": {"mean_charges_e": {"C": 0.27, "H": 0.04, "O": -1.12, "Br": -0.18}, "charges_of_unlike_sites_e": {"C1": 0.03, "C2": -0.04, "C3": 0.0, "C4": 0.98, "C5": -0.03, "C6": 0.0, "C7": 0.45, "C8": 0.45, "C9": 1.02, "C10": 0.51, "C11": 0.51, "C12": -0.04, "C13": 0.01, "C14": -0.02, "H1": 0.09, "H2": 0.04, "H3": 0.05, "H4": 0.03, "H5": 0.05, "H6": 0.02, "H7": 0.05, "H8": 0.01, "H9": 0.03, "H10": 0.06, "H11": 0.05, "H12": 0.01, "H13": 0.03, "H14": 0.03, "H15": 0.03, "H16": 0.05, "H17": 0.07, "H18": 0.07, "H19": 0.06, "O1": -1.05, "O2": -1.12, "O3": -1.12, "O4": -1.2}, "mean_basin_volumes_Å3": {"C": 7.5, "H": 6.5, "O": 14.8, "Br": 34.8}}, "structure": {"cell": {"a": 7.085, "b": 8.565, "c": 11.042, "beta": 105.15}, "sites": [["C", "2a", 0.0275, 0, 0.0489], ["C", "2a", 0.0479, 0.7268, 0.5413], ["C", "2a", 0.1137, 0.9895, 0.1891], ["C", "2a", 0.1678, 0.1964, 0.514], ["C", "2a", 0.1856, 0.0061, 0.9779], ["C", "2a", 0.2153, 0.1606, 0.6526], ["C", "2a", 0.2609, 0.117, 0.2383], ["C", "2a", 0.316, 0.3623, 0.2798], ["C", "2a", 0.3287, 0.137, 0.0229], ["C", "2a", 0.3595, 0.1149, 0.381], ["C", "2a", 0.3949, 0.2907, 0.4101], ["C", "2a", 0.3999, 0.5528, 0.8078], ["C", "2a", 0.4153, 0.1546, 0.1646], ["C", "2a", 0.4605, 0.3283, 0.2015], ["H", "2a", 0.0028, 0.9914, 0.2411], ["H", "2a", 0.0598, 0.6074, 0.9691], ["H", "2a", 0.0723, 0.4029, 0.9844], ["H", "2a", 0.0751, 0.7488, 0.6416], ["H", "2a", 0.0935, 0.8278, 0.4958], ["H", "2a", 0.1314, 0.6251, 0.5254], ["H", "2a", 0.1228, 0.0192, 0.8773], ["H", "2a", 0.1341, 0.0572, 0.6676], ["H", "2a", 0.1732, 0.2574, 0.7039], ["H", "2a", 0.2696, 0.8967, 0.9934], ["H", "2a", 0.2648, 0.482, 0.2805], ["H", "2a", 0.2994, 0.6036, 0.857], ["H", "2a", 0.327, 0.5508, 0.708], ["H", "2a", 0.3714, 0.1401, 0.69], ["H", "2a", 0.3881, 0.8452, 0.7449], ["H", "2a", 0.4341, 0.4022, 0.1182], ["H", "2a", 0.4306, 0.4329, 0.8398], ["H", "2a", 0.4897, 0.0417, 0.4059], ["H", "2a", 0.4529, 0.8225, 0.5467], ["O", "2a", 0.1524, 0.2625, 0.2238], ["O", "2a", 0.2302, 0.0668, 0.4516], ["O", "2a", 0.2799, 0.328, 0.4933], ["O", "2a", 0.3856, 0.2196, 0.9503], ["Br", "2a", 0.2403, 0.7835, 0.2334]], "relaxed_in": "r²SCAN+rVV10", "starting_structure": "a measured one from the Crystallography Open Database"}, "ground_state": {"method": "r²SCAN+rVV10", "program": "our DFT code", "energy_above_hull_meV_per_atom": 185, "magnetic_order": "none"}, "notes_on_the_results": {"notes": ["The remaining notes are on the crystal's structure and ground state.", "Its volume ends 5% smaller than in the measured structure from which it began. The calculation leaves out thermal and zero-point expansion."]}, "run_times": {"this_property": ["Our DFT code, r²SCAN+rVV10 single point with Bader charges (76 atoms, 72 k-points): 35 s on 16 vCPUs (AMD EPYC)."]}}